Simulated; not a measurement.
{"formula": "Ni4CuZn", "space_group": "Cmmm", "property": "electric field gradients and quadrupole couplings", "method": {"name": "r²SCAN", "program": "our DFT code", "known_error": "In our tests on 74 crystals, none a known magnet or with a U, 83 quadrupole couplings lay typically 10% from the measured ones, but small ones can be far off, and in four salts with nearly degenerate d orbitals Fe's Mössbauer splittings were mostly 1.6 to 3 times too large."}, "notes": ["The gradients are for atoms at rest. Vzz is the tensor's principal value of largest size. A coupling is the size of eQVzz/h, for the isotope's tabulated quadrupole moment Q (Stone, IAEA, INDC(NDS)-0833, 2021). A site's number counts its element's sites in the structure's order.", "The gradients are those of the magnetic state, whose order, uneven filling of the orbitals or slight distortion can give a site a gradient or an asymmetry that the structure's symmetry forbids. Where it makes a site's atoms differ, the largest is given. An NQR line leaves out the hyperfine field of that order, which would split it.", "The remaining notes are on the crystal's structure and ground state.", "r²SCAN can give a metal moments that are too large, or that the real one lacks, and can choose the wrong order."], "caution": "Some of these results are doubtful; see the notes after them.", "structure": {"cell": {"a": 3.546, "b": 10.508, "c": 3.547}, "sites": [["Ni", "4i", 0, 0.3284, 0], ["Ni", "4j", 0, 0.171, 0.5], ["Cu", "2a", 0, 0, 0], ["Zn", "2c", 0.5, 0, 0.5]], "relaxed_in": "r²SCAN", "starting_structure": "a calculated one from the Alexandria database"}, "values": {"sites": {"Ni1": {"Vzz_1e21_V_per_m2": 0.56, "asymmetry": 0.45, "isotope": "61Ni", "quadrupole_coupling_size_MHz": 2.18, "highest_NQR_line_MHz": 1.12}, "Ni2": {"Vzz_1e21_V_per_m2": 0.19, "asymmetry": 0.39, "isotope": "61Ni", "quadrupole_coupling_size_MHz": 0.734, "highest_NQR_line_MHz": 0.376}, "Cu": {"Vzz_1e21_V_per_m2": -1.96, "asymmetry": 0.09, "Vzz_axis": "along b", "isotope": "63Cu", "quadrupole_coupling_size_MHz": 10.4, "highest_NQR_line_MHz": 5.23}, "Zn": {"Vzz_1e21_V_per_m2": -0.85, "asymmetry": 0.26, "isotope": "67Zn", "quadrupole_coupling_size_MHz": 2.51, "highest_NQR_line_MHz": 0.743}}}, "ground_state": {"method": "r²SCAN", "program": "our DFT code", "energy_above_hull_meV_per_atom": 35, "magnetic_order": "antiferromagnetic", "kind_of_order_is_decided_in_this_method": false}, "notes_on_the_results": {"notes": ["By Löwdin's projections, Cu's d orbitals hold 9.78 electrons, and dxy + dx²−y² − (dxz + dyz)/2 − dz² is +0.01, with z along the axis of Vzz. These counts move charge from anions to cations, so they compare only between sites with like neighbours, and to about 0.03 electron. A positive imbalance makes Vzz more positive, but uneven p orbitals, which aren't counted, often outweigh it.", "The gradient at Ni1 and Ni2 is less sure than the known error says. In our repeats of gradients over 0.3 × 10²¹ V/m² that passed our other checks, our DFT code's and VASP's sizes differed by over a quarter at 17 of 48 sites of Ni and 12 of 44 of Ir, against 4% of all others.", "At Ni1, Ni2 and Zn, a coarser mesh of k-points may change the gradient by up to a quarter, or by 0.04 × 10²¹ V/m² where it is small.", "The remaining notes are on the crystal's structure and ground state.", "The magnetic order is undecided, since the lowest states are too close to rank with confidence."]}, "run_times": {"this_property": ["Our DFT code, r²SCAN single point with electric field gradients, 2 runs (12 atoms, spin-polarised): 82 s (672 k-points) and 2.1 min (1,352 k-points) on 16 vCPUs (AMD EPYC).", "Our DFT code, r²SCAN single point (12 atoms, 672 k-points, spin-polarised): 83 s on 16 vCPUs (AMD EPYC).", "Together these used 78 vCPU-minutes."]}}